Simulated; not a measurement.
{"formula": "Pt3Bi2Se2", "space_group": "I2_13", "property": "Seebeck coefficient against doping and temperature", "of": {"carriers": "holes"}, "method": {"name": "Boltzmann equation at a constant relaxation time, on r²SCAN's bands with spin–orbit coupling", "program": "The DFT code and BoltzTraP2 26.3.1", "known_error": "In our tests on six undoped semimetals at 300 K, it had the wrong sign in four, and missed the measured coefficients by 9 to 177 μV/K. In later tests with the DFT code on ScAs and WSi₂, whose bands overlap by over 1 eV, it had the right signs, and missed their small coefficients by up to 7 μV/K. Our only test on a doped crystal whose bands overlap by over 0.1 eV in r²SCAN was Cu₃SbSe₄, which is really a semiconductor, and there it missed measured coefficients by up to 340 μV/K."}, "notes": ["Each mass is that of one parabolic band with as many holes and the same conductivity or Seebeck coefficient. Those are of the holes alone, and count the undoped crystal's own among them.", "While one sign of carrier conducts, the coefficient depends on how the relaxation time changes with energy, and not on its length. The second set of values has scattering in proportion to the density of states, which in doped crystals missed measurements by more, nearly always falling short, and sometimes had the wrong sign. Among undoped semimetals it had the measured sign in CoSi, NbP, NbAs, TaAs and ScAs, but on r²SCAN's bands not in Fe₂VAl.", "Doping only moves the Fermi level in the static crystal's bands, which is crude at 10²¹ per cm³. Phonon drag and polarons are left out, and whether the crystal can be so doped or so heated isn't calculated."], "caution": "Some of these results are doubtful; see the notes after them.", "structure": {"cell": {"a": 8.608}, "sites": [["Pt", "12b", 0.2969, 0, 0.25], ["Bi", "8a", 0.0173, 0.0173, 0.0173], ["Se", "8a", 0.2821, 0.2821, 0.2821]], "relaxed_in": "r²SCAN", "starting_structure": "a calculated one from the Materials Project"}, "values": {"net_doping_per_cm3": [1e+18, 1e+19, 1e+20, 1e+21], "seebeck_coefficient_microvolt_per_K": {"300 K": [-7, -7, -7, -7], "600 K": [-11, -11, -11, -14], "900 K": [-13, -13, -14, -19]}, "seebeck_coefficient_with_scattering_by_density_of_states_microvolt_per_K": {"300 K": [0, 0, -2, -17], "600 K": [-4, -4, -5, -24], "900 K": [-11, -12, -13, -29]}, "conductivity_over_relaxation_time_1e18_per_ohm_m_s": {"300 K": [140, 140, 140, 130], "600 K": [140, 140, 140, 130], "900 K": [140, 140, 140, 130]}, "undoped_seebeck_coefficient_microvolt_per_K": {"300 K": -7, "600 K": -11, "900 K": -13}, "undoped_seebeck_coefficient_with_scattering_by_density_of_states_microvolt_per_K": {"300 K": 0, "600 K": -4, "900 K": -11}, "undoped_conductivity_over_relaxation_time_1e18_per_ohm_m_s": {"300 K": 140, "600 K": 140, "900 K": 140}, "undoped_carriers_of_each_sign_per_cm3": {"300 K": 1.2e+21, "600 K": 1.3e+21, "900 K": 1.4e+21}, "fermi_level_below_the_valence_band_top_eV": {"300 K": [1.18, 1.18, 1.19, 1.28], "600 K": [1.18, 1.18, 1.19, 1.27], "900 K": [1.18, 1.18, 1.19, 1.27]}, "conductivity_mass_in_electron_masses": {"300 K": [0.44, 0.44, 0.45, 0.52], "600 K": [0.46, 0.46, 0.47, 0.56], "900 K": [0.51, 0.51, 0.52, 0.62]}, "seebeck_mass_in_electron_masses": {"300 K": [0.4, 0.4, 0.41, 0.53], "600 K": [0.41, 0.41, 0.42, 0.39], "900 K": [0.39, 0.39, 0.38, 0.32]}, "overlap_of_these_bands_eV": 1.71}, "ground_state": {"method": "r²SCAN", "program": "dft", "energy_above_hull_meV_per_atom": 22, "magnetic_order": "none"}, "notes_on_the_results": {"notes": ["The undoped crystal's own electrons and holes change the coefficient by 10 μV/K or more up to 10²¹ per cm³ at 300 K, up to 10²¹ at 600 K and up to 10²¹ at 900 K, and the second set's often at heavier doping and lower temperature too. Those values, of which some even have their sign reversed, hang on the overlap, and on giving electrons and holes the same relaxation time. r²SCAN can close a real gap. HSE06 gives these bands no gap.", "The bands have an overlap of 1.71 eV, against an overlap of 1.71 eV without spin–orbit coupling. A narrow gap or an overlap can change much with the method, and these results with it.", "Within 0.3 eV of their top, the valence bands have maxima at Γ (one valley).", "BoltzTraP2 interpolated the bands from 584 k-points that symmetry leaves distinct, and misses further points in and around the overlap by about 3 meV.", "If the real crystal has a gap, even HSE06 may leave it too narrow or closed, since the structure was relaxed without one, which can move the bonds that set it.", "The undoped values hang on the overlap, and the coefficient above all on the assumption that electrons and holes have the same relaxation time.", "No doping that was calculated gives the coefficient the carriers' own sign, so they have no power factor.", "The remaining notes are on the crystal's structure and ground state.", "Learned potentials relaxed some other structures of this formula and put them higher, and DFT didn't calculate them, so one may still be lower."]}, "run_times": {"this_property": ["r²SCAN+SOC single point with band energies, 6 runs (14 atoms, 6×6×6 k-mesh): from 35 s (bands at 11 k-points) to 2.4 min (bands at 135 k-points) on 16 vCPUs (AMD EPYC), summing to 10 min.", "BoltzTraP2, band interpolation and Boltzmann transport (14 atoms, 36 bands, 584 irreducible k-points): 11 s on 4 vCPUs (Intel Xeon).", "BoltzTraP2, band interpolation and search for valleys (14 atoms, 36 bands, 584 irreducible k-points): 6 s on 4 vCPUs (Intel Xeon).", "Together these used 2.7 vCPU-hours."]}}